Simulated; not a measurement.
{"title": "Infrared bands before and after a step. Si₂H₆(g) → Si₂H₅* + H*, at the two atoms of one dimer (bare Si and bare C) on Si(001)-2×1", "sort": "dissociative adsorption", "process": "epitaxy on Si from the vapour, or its doping, pretreatment or contamination", "equation": "Si₂H₆(g) → Si₂H₅* + H*", "surface": "Si(001)-2×1: rows of dimers, eight to a cell. It is clean. The site is the two atoms of one dimer (Si and C), which are bare. In the equation, * marks a group on the surface.", "molecules": ["disilane"], "series": [{"series": "dissociative adsorption, as the site's atoms change (reaction: Si₂H₆(g) → Si₂H₅* + H*; crystal: Si; face: (001)-2×1; cover of the other sites: none; site: the two atoms of one dimer)", "what_changes": "the site's atoms", "here": "at the two atoms of one dimer (bare Si and bare C)"}, {"series": "dissociative adsorption, as the reaction changes (crystal: Si; face: (001)-2×1; cover of the other sites: none; at the two atoms of one dimer (bare Si and bare C))", "what_changes": "the reaction", "here": "Si₂H₆(g) → Si₂H₅* + H*"}], "method": {"structures": "The slab has 7 atomic layers, and was built at the bulk's r²SCAN+rVV10 lattice constants. Its lowest two layers are held, as is the underside's ending of H. The top's reconstruction and cover were chosen, and weren't tested against others. A learned potential (or in a few steps a rule) proposed the step's product, and r²SCAN+rVV10 in our DFT code relaxed it and the surface before the step. Lower forms may exist. The periodic cell is 15.37 by 15.37 Å at 90°, with about 10 Å of vacuum along z. For this record each method relaxed all but the 64 held atoms again, in that same cell, by our quasi-Newton optimiser on VASP's forces, to 0.015 eV/Å unless a doubt says otherwise.", "dft": "Plane-wave PAW DFT in VASP 6.6.1, with a cutoff of 520 eV, the single k-point (0.25, 0.25), Gaussian smearing of 0.02 eV, a dipole correction, and no spin unless a note says so. A value is r²SCAN+rVV10's unless it names another method.", "vibrations": "Each method's force constants are from central differences of its forces, at ±0.03 Å, or ±0.015 Å for an H on C, N, O, F or another H. Only the atoms whose positions are listed move: the added and the reacting groups, some other groups whose bond to H the step stretches, shortens or turns, and some of the atoms that hold them. The others are held in place, and atoms that a translation of the slab relates share their constants.", "bands": "A band gathers nearby modes with one assignment, and gives their summed intensity and their mean wavenumber, weighted by the intensities of r²SCAN+rVV10's modes. Another method's modes, and those with every moving H replaced by D, are matched by overlap, and left out where that is poor. Modes under 300 cm⁻¹ aren't given, nor the slab's own, nor most that are dark because like groups move out of phase. A band's coupling is the kinetic energy that the held neighbours would have as free masses, as a share of its own. It's stated from 4%, where the band is less sure, and the band is left out from 8%, or from 30% for a ligand's own motion. Some that are given still lie among the slab's own phonons, and would mix with them.", "assignments": "Our code makes the assignments, by each bond's share of the potential energy and the bends' kinetic energies. Shares are rough for bends, and for bonds in a ring or a bridge, so a name with a share under half is unsure too. “On” lists a group's bonded neighbours, and a dash says nothing of a bond's order. Symmetric and antisymmetric compare a bridge's bonds to like atoms, and otherwise the like bonds of the atom that is named first. A skeletal bend changes the directions of the named atom's bonds to heavy atoms. Its share is scaled down above 1100 cm⁻¹, where such motion is mostly recoil. A force constant is the Cartesian one between the bond's two atoms, along the bond, and not a valence one.", "intensities": "An intensity is the usual double-harmonic one, per mole of cells, for only the named directions of the field. The normal one is from the slope of the whole cell's dipole, so it includes the slab's screening, and is that for a field in the vacuum. That slope is found from the forces in fields of ±0.1 V/Å. The in-plane one sums both directions, from PBEsol's Born charges by perturbation theory, with no dipole correction. These are rough on so few k-points, and what their sum misses zero by is taken off the slab's own heavy atoms. ", "anharmonicity": "“With anharmonicity” is an estimate for stretches of H, which takes each bond as a Morse oscillator whose exponent is from DFT's forces at ±0.06 Å, with one exponent for all of a carbon's H. It's rough for hydrogen-bonded groups."}, "known_errors": ["Against 31 measured bands of groups on semiconductors, r²SCAN+rVV10's wavenumbers (with anharmonicity for stretches of H, and otherwise harmonic) are a median 0.6% off, or 12 cm⁻¹, with 12 too high. 30 are within 6%, and the worst is 7% off. Of 23 differences of 20 cm⁻¹ or more between like bands, 23 have the right sign, and their median error is 30%. That passed our marks, which were a median of 2.5%, nine in ten within 6%, four signs in five, and differences to 50%.", "Intensities weren't checked on surfaces. In 21 measured bands of 8 small gases, r²SCAN+rVV10's are a median 18% off, and lie between 0.7 and 1.6 times the measured ones, which are themselves unsure by 10 to 20%.", "On 10 structures, letting one more shell of atoms move moved the bands above 1200 cm⁻¹ by a median of under 0.1% (at most 0.9%), and moved or split the lower ones by a median 0.7% (at most 7.4%). The former's intensities of over 10 km/mol changed by a median of under 1% (at most 87%).", "On 10 structures, a cutoff of 800 eV with finer grids (or on a metal a finer k-mesh and semicore shells) moved the bands above 1200 cm⁻¹ by a median 0.4% (at most 0.9%), and moved or split the lower ones by a median 0.2% (at most 2.1%). The former's intensities of over 10 km/mol changed by a median 3% (at most 25%).", "Wavenumbers are unscaled, and are for this one structure at rest, with its periodic images moving in phase. Overtones, Fermi resonances, line widths, temperature, other conformers and sites, and coupling to groups that are held are all left out."], "after_the_step": {"moving_atoms": "Si₃CH₆", "modes_given": "20 of 30", "bands": [{"assignment": "antisymmetric Si–H stretch of SiH₃ on Si", "at": "Si145", "modes": 1, "harmonic_per_cm": {"r²SCAN+rVV10": 2214, "rev-vdW-DF2": 2145, "PBEsol": 2139}, "with_anharmonicity_per_cm": 2137, "harmonic_with_D_per_cm": 1598, "normal_intensity_km_per_mol": {"r²SCAN+rVV10": 42, "rev-vdW-DF2": 42, "PBEsol": 30}, "in_plane_intensity_km_per_mol": {"PBEsol": 10}, "bond_Å": {"r²SCAN+rVV10": 1.485, "rev-vdW-DF2": 1.497, "PBEsol": 1.502}, "force_constant_eV_per_Å2": 16.7}, {"assignment": "Si–H stretch of SiH₃ on Si", "at": "Si145", "modes": 1, "harmonic_per_cm": {"r²SCAN+rVV10": 2195, "rev-vdW-DF2": 2123, "PBEsol": 2103}, "with_anharmonicity_per_cm": 2116, "harmonic_with_D_per_cm": 1572, "normal_intensity_km_per_mol": {"r²SCAN+rVV10": 0.8, "rev-vdW-DF2": 0.7, "PBEsol": 5.8}, "in_plane_intensity_km_per_mol": {"PBEsol": 25}, "bond_Å": {"r²SCAN+rVV10": 1.486, "rev-vdW-DF2": 1.498, "PBEsol": 1.503}, "force_constant_eV_per_Å2": 16.4}, {"assignment": "antisymmetric Si–H stretch of SiH₂ on C and Si", "at": "Si146", "modes": 1, "harmonic_per_cm": {"r²SCAN+rVV10": 2185, "rev-vdW-DF2": 2114, "PBEsol": 2121}, "with_anharmonicity_per_cm": 2106, "harmonic_with_D_per_cm": 1579, "normal_intensity_km_per_mol": {"r²SCAN+rVV10": 1.1, "rev-vdW-DF2": 0.8, "PBEsol": 0.3}, "in_plane_intensity_km_per_mol": {"PBEsol": 140}, "bond_Å": {"r²SCAN+rVV10": 1.488, "rev-vdW-DF2": 1.5, "PBEsol": 1.503}, "force_constant_eV_per_Å2": 16.1}, {"assignment": "symmetric Si–H stretch of SiH₂ on C and Si", "at": "Si146", "modes": 1, "harmonic_per_cm": {"r²SCAN+rVV10": 2173, "rev-vdW-DF2": 2100, "PBEsol": 2098}, "with_anharmonicity_per_cm": 2094, "harmonic_with_D_per_cm": 1557, "normal_intensity_km_per_mol": {"r²SCAN+rVV10": 16, "rev-vdW-DF2": 14, "PBEsol": 7.2}, "in_plane_intensity_km_per_mol": {"PBEsol": 2.3}, "bond_Å": {"r²SCAN+rVV10": 1.49, "rev-vdW-DF2": 1.502, "PBEsol": 1.505}, "force_constant_eV_per_Å2": 16.0}, {"assignment": "Si–H stretch of SiH on C and two Si", "at": "Si11", "modes": 1, "harmonic_per_cm": {"r²SCAN+rVV10": 2157, "rev-vdW-DF2": 2077, "PBEsol": 2076}, "with_anharmonicity_per_cm": 2078, "harmonic_with_D_per_cm": 1549, "normal_intensity_km_per_mol": {"r²SCAN+rVV10": 4.8, "rev-vdW-DF2": 6.9, "PBEsol": 6.4}, "in_plane_intensity_km_per_mol": {"PBEsol": 4.7}, "bond_Å": {"r²SCAN+rVV10": 1.492, "rev-vdW-DF2": 1.505, "PBEsol": 1.509}, "force_constant_eV_per_Å2": 16.0}, {"assignment": "Si–H stretch of SiH₃ on Si", "at": "Si145", "modes": 1, "harmonic_per_cm": {"r²SCAN+rVV10": 2077, "rev-vdW-DF2": 2005, "PBEsol": 1813}, "with_anharmonicity_per_cm": 1986, "harmonic_with_D_per_cm": 1491, "normal_intensity_km_per_mol": {"r²SCAN+rVV10": 18, "rev-vdW-DF2": 17, "PBEsol": 32}, "in_plane_intensity_km_per_mol": {"PBEsol": 910}, "bond_Å": {"r²SCAN+rVV10": 1.501, "rev-vdW-DF2": 1.513, "PBEsol": 1.547}, "force_constant_eV_per_Å2": 14.5}, {"assignment": "antisymmetric deformation of SiH₃ on Si", "at": "Si145", "share_percent": 76, "mixed_with": "scissor of SiH₂ on C and Si (21%)", "modes": 2, "harmonic_per_cm": {"r²SCAN+rVV10": 922, "rev-vdW-DF2": 889, "PBEsol": 862}, "range_per_cm": [919, 927], "harmonic_with_D_per_cm": 660, "normal_intensity_km_per_mol": {"r²SCAN+rVV10": 49, "rev-vdW-DF2": 45, "PBEsol": 38}, "in_plane_intensity_km_per_mol": {"PBEsol": 98}}, {"assignment": "scissor of SiH₂ on C and Si", "at": "Si146", "share_percent": 55, "mixed_with": "antisymmetric deformation of SiH₃ on Si (41%)", "modes": 1, "harmonic_per_cm": {"r²SCAN+rVV10": 903, "rev-vdW-DF2": 870, "PBEsol": 839}, "harmonic_with_D_per_cm": 645, "normal_intensity_km_per_mol": {"r²SCAN+rVV10": 0.8, "rev-vdW-DF2": 0.4, "PBEsol": 4.3}, "in_plane_intensity_km_per_mol": {"PBEsol": 0.5}}, {"assignment": "umbrella of SiH₃ on Si", "at": "Si145", "share_percent": 58, "mixed_with": "wag of SiH₂ on C and Si (30%)", "modes": 1, "harmonic_per_cm": {"r²SCAN+rVV10": 860, "rev-vdW-DF2": 831, "PBEsol": 793}, "harmonic_with_D_per_cm": 672, "normal_intensity_km_per_mol": {"r²SCAN+rVV10": 0.2, "rev-vdW-DF2": 0.3, "PBEsol": 1.2}, "in_plane_intensity_km_per_mol": {"PBEsol": 23}}, {"assignment": "bend of SiH on C and two Si", "at": "Si11", "share_percent": 31, "mixed_with": "C–Si stretch of SiH₂ on C and Si (21%); skeletal bend at C on four Si (18%)", "modes": 1, "harmonic_per_cm": {"r²SCAN+rVV10": 826, "rev-vdW-DF2": 797, "PBEsol": 786}, "normal_intensity_km_per_mol": {"r²SCAN+rVV10": 2.2, "rev-vdW-DF2": 2.2, "PBEsol": 11}, "in_plane_intensity_km_per_mol": {"PBEsol": 10}}, {"assignment": "twist of SiH₂ on C and Si", "at": "Si146", "share_percent": 52, "mixed_with": "antisymmetric Si–C stretch of C on four Si (21%)", "modes": 1, "harmonic_per_cm": {"r²SCAN+rVV10": 772, "rev-vdW-DF2": 744, "PBEsol": 729}, "normal_intensity_km_per_mol": {"r²SCAN+rVV10": 0.9, "rev-vdW-DF2": 1.0, "PBEsol": 0.2}, "in_plane_intensity_km_per_mol": {"PBEsol": 300}}, {"assignment": "wag of SiH₂ on C and Si", "at": "Si146", "share_percent": 34, "mixed_with": "umbrella of SiH₃ on Si (15%)", "modes": 1, "harmonic_per_cm": {"r²SCAN+rVV10": 744, "rev-vdW-DF2": 718}, "normal_intensity_km_per_mol": {"r²SCAN+rVV10": 22, "rev-vdW-DF2": 19}}, {"assignment": "bend of SiH on C and two Si", "at": "Si11", "share_percent": 36, "mixed_with": "C–Si stretch of SiH₂ on C and Si (35%); skeletal bend at C on four Si (20%)", "modes": 1, "harmonic_per_cm": {"r²SCAN+rVV10": 723, "rev-vdW-DF2": 695}, "harmonic_with_D_per_cm": 530, "normal_intensity_km_per_mol": {"r²SCAN+rVV10": 1.1, "rev-vdW-DF2": 0.2}}, {"assignment": "antisymmetric Si–C stretch of C on four Si", "at": "C12", "share_percent": 47, "coupling_percent": 6, "modes": 1, "harmonic_per_cm": {"r²SCAN+rVV10": 636, "rev-vdW-DF2": 614, "PBEsol": 610}, "normal_intensity_km_per_mol": {"r²SCAN+rVV10": 0.0, "rev-vdW-DF2": 0.0, "PBEsol": 0.0}, "in_plane_intensity_km_per_mol": {"PBEsol": 350}, "bond_Å": {"r²SCAN+rVV10": 1.95, "rev-vdW-DF2": 1.956, "PBEsol": 1.944}, "force_constant_eV_per_Å2": 7.8}, {"assignment": "bend of SiH on C and two Si", "at": "Si11", "modes": 1, "harmonic_per_cm": {"r²SCAN+rVV10": 614, "rev-vdW-DF2": 589, "PBEsol": 567}, "harmonic_with_D_per_cm": 457, "normal_intensity_km_per_mol": {"r²SCAN+rVV10": 0.0, "rev-vdW-DF2": 0.0, "PBEsol": 0.0}, "in_plane_intensity_km_per_mol": {"PBEsol": 210}}, {"assignment": "antisymmetric Si–C stretch of C on four Si", "modes": 1, "harmonic_per_cm": {"r²SCAN+rVV10": 595, "rev-vdW-DF2": 575, "PBEsol": 589}, "normal_intensity_km_per_mol": {"r²SCAN+rVV10": 0.1, "rev-vdW-DF2": 0.1, "PBEsol": 0.0}, "in_plane_intensity_km_per_mol": {"PBEsol": 390}}, {"assignment": "antisymmetric Si–C stretch of C on four Si", "at": "C12", "share_percent": 26, "mixed_with": "rock of SiH₃ on Si (25%); rock of SiH₂ on C and Si (21%)", "coupling_percent": 7, "modes": 1, "harmonic_per_cm": {"r²SCAN+rVV10": 527, "rev-vdW-DF2": 509, "PBEsol": 508}, "normal_intensity_km_per_mol": {"r²SCAN+rVV10": 0.0, "rev-vdW-DF2": 0.0, "PBEsol": 0.3}, "in_plane_intensity_km_per_mol": {"PBEsol": 230}, "bond_Å": {"r²SCAN+rVV10": 1.95, "rev-vdW-DF2": 1.956, "PBEsol": 1.944}, "force_constant_eV_per_Å2": 7.8}, {"assignment": "rock of SiH₃ on Si", "at": "Si145", "share_percent": 63, "modes": 1, "harmonic_per_cm": {"r²SCAN+rVV10": 476, "rev-vdW-DF2": 460, "PBEsol": 455}, "normal_intensity_km_per_mol": {"r²SCAN+rVV10": 7.2, "rev-vdW-DF2": 6.9, "PBEsol": 5.4}, "in_plane_intensity_km_per_mol": {"PBEsol": 12}}, {"assignment": "Si–Si stretch of SiH₃ on Si", "at": "Si145", "share_percent": 66, "modes": 1, "harmonic_per_cm": {"r²SCAN+rVV10": 423, "rev-vdW-DF2": 408, "PBEsol": 394}, "normal_intensity_km_per_mol": {"r²SCAN+rVV10": 2.6, "rev-vdW-DF2": 2.5, "PBEsol": 2.6}, "in_plane_intensity_km_per_mol": {"PBEsol": 35}, "bond_Å": {"r²SCAN+rVV10": 2.347, "rev-vdW-DF2": 2.358, "PBEsol": 2.364}, "force_constant_eV_per_Å2": 9.5}], "strongest_left_out_for_their_coupling": ["rock of SiH₂ on C and Si"], "agreement": "rev-vdW-DF2's wavenumbers lie a mean 3.5% below r²SCAN+rVV10's, and it agrees on the order of 55 of 55 pairs of bands 20 to 200 cm⁻¹ apart. PBEsol's wavenumbers lie a mean 5.3% below r²SCAN+rVV10's, and it agrees on the order of 37 of 37 pairs of bands 20 to 200 cm⁻¹ apart.", "positions_Å": "Si11 8.75 7.68 13.55; C12 10.75 7.69 13.38; Si145 13.60 8.16 15.64; Si146 11.34 7.71 15.18; H147 8.50 7.66 15.02; H148 10.97 6.42 15.83; H149 10.65 8.82 15.90; H150 14.59 7.23 15.00; H151 13.93 9.55 15.21; H152 13.77 8.07 17.11"}, "difference_spectrum": {"about": "r²SCAN+rVV10's harmonic spectrum of the moving groups alone, after the step less before, for a field along the normal, with Gaussian lines 20 cm⁻¹ wide at half height. These are its largest peaks above 990 cm⁻¹ that come from the bands given, each as the km/mol of one line of the same height. A band that only shifts makes a loss beside a gain, though one of the two can be too low or too weak to be listed. Gases aren't included. Nor are any groups that were held, whose intensities can change by as much or more, as an adsorbate screens or turns them.", "peaks": [{"per_cm": 2214, "gain": 42, "mostly": "antisymmetric Si–H stretch of SiH₃ on Si"}, {"per_cm": 2172, "gain": 17, "mostly": "symmetric Si–H stretch of SiH₂ on C and Si"}, {"per_cm": 2077, "gain": 18, "mostly": "Si–H stretch of SiH₃ on Si"}]}, "notes": ["No bands were calculated before the step, where the reacting site has only bare atoms."], "run_times": ["r²SCAN+rVV10 relaxation in VASP, after a rough warm-up in PBEsol (152 atoms): 1,099 s on 32 vCPUs (AMD EPYC).", "r²SCAN+rVV10 force constants and dipole derivatives by finite differences in VASP, after a rough warm-up in PBEsol, 3 runs (152 atoms): 6,184 to 7,509 s each on 32 vCPUs (AMD EPYC, Intel Xeon).", "r²SCAN+rVV10 forces in two fields along the normal in VASP, after a rough warm-up in PBEsol (152 atoms): 900 s on 32 vCPUs (Intel Xeon).", "rev-vdW-DF2 relaxation in VASP, after a rough warm-up in PBEsol (152 atoms): 1,694 s on 16 vCPUs (AMD EPYC).", "rev-vdW-DF2 force constants and dipole derivatives by finite differences in VASP, after a rough warm-up in PBEsol, 2 runs (152 atoms): 5,992 to 13,646 s each on 16 vCPUs (AMD EPYC, Intel Xeon).", "rev-vdW-DF2 forces in two fields along the normal in VASP, after a rough warm-up in PBEsol (152 atoms): 1,801 s on 16 vCPUs (AMD EPYC).", "PBEsol relaxation in VASP, after a rough warm-up in PBEsol (152 atoms): 1,582 s on 16 vCPUs (AMD EPYC).", "PBEsol force constants and dipole derivatives by finite differences in VASP, after a rough warm-up in PBEsol, 2 runs (152 atoms): 2,115 to 4,953 s each on 16 vCPUs (AMD EPYC, Intel Xeon).", "PBEsol Born charges by perturbation theory in VASP, after a rough warm-up in PBEsol (152 atoms): 2,315 s on 16 vCPUs (AMD EPYC).", "PBEsol forces in two fields along the normal in VASP, after a rough warm-up in PBEsol (152 atoms): 667 s on 16 vCPUs (Intel Xeon)."]}